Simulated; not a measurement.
{"formula": "ScTaRh2Sb2", "space_group": "Pmn2_1", "property": "relaxed structure and formation energy", "method": {"name": "r²SCAN", "program": "dft", "known_error": "On compounds other than oxides and halides in our tests, it missed measured formation enthalpies by 0.06 eV per atom and volumes by 1.6% on average. Its competing phases and elements may have used any of our builds. Put on one zero, their energies agreed within 0.13 meV per atom in nine of ten, but about one magnetic run in fifty ended in another state."}, "notes": ["A learned potential took the relaxation's first steps, and DFT finished it. No distortion of lower symmetry was looked for, except any that an order of spins or orbitals brings, so the crystal may be unstable against one.", "The values with spin–orbit coupling rest on a further run, with no atom moved. All the others leave it out.", "The hull is built from a list of measured and predicted phases of these elements, in the same method. Most of those were relaxed by a learned potential and then loosely by DFT, which in a few left the potential's cell as it was.", "In our tests the cohesive energies of 22 transition metals missed by 0.4 eV per atom on average, and a compound carries its elements' errors in proportion.", "A label such as Rh1 counts that element's sites, in the structure's order.", "Our list of phases has no other structure of this formula, so none was compared.", "With spin–orbit coupling a gap in r²SCAN is usually too narrow, so it needn't be nearer the real one than the gap without."], "caution": "Some of these results are doubtful; see the notes after them.", "structure": {"cell": {"a": 4.393, "b": 8.793, "c": 6.215}, "sites": [["Sc", "2a", 0, 0.1232, 0], ["Ta", "2a", 0, 0.6239, 0.0131], ["Rh", "2a", 0, 0.3869, 0.2717], ["Rh", "2a", 0, 0.8606, 0.2429], ["Sb", "2a", 0, 0.1222, 0.4973], ["Sb", "2a", 0, 0.6296, 0.5186]], "relaxed_in": "r²SCAN", "before_relaxation": {"source": "a calculated one from the Open Quantum Materials Database", "space_group": "Pmn2_1", "cell": {"a": 4.41, "b": 8.808, "c": 6.236}, "sites": [["Sc", "2a", 0, 0.1237, 0], ["Ta", "2a", 0, 0.624, 0.0112], ["Rh", "2a", 0, 0.3857, 0.2698], ["Rh", "2a", 0, 0.8626, 0.2435], ["Sb", "2a", 0, 0.1215, 0.4974], ["Sb", "2a", 0, 0.63, 0.5173]]}}, "values": {"formation_energy_eV_per_atom": -0.908, "energy_above_hull_meV_per_atom": 0, "cohesive_energy_eV_per_atom": 5.57, "band_gap_eV": 0.86, "gap_is_direct": false, "least_direct_gap_eV": 1.08, "density_g_per_cm3": 9.34, "volume_Å3_per_atom": 20.01, "magnetic_order": "none", "formation_energy_with_spin_orbit_eV_per_atom": -0.904, "band_gap_with_spin_orbit_eV": 0.75, "least_direct_gap_with_spin_orbit_eV": 1.05, "dimensions_of_bonding": 3, "is_polar": true, "nearest_neighbours_Å": {"Ta–Rh": 2.52, "Rh–Sb": 2.63, "Sc–Rh": 2.72}, "neighbours": {"Sc": "4 Rh (2 at 2.72, 1 at 2.76 and 1 at 2.87 Å) and 6 Sb (2 at 3.08, 3 at 3.09 and 1 at 3.12 Å)", "Ta": "4 Rh (1 at 2.52, 1 at 2.63 and 2 at 2.66 Å) and 6 Sb (1 at 3.07, 4 at 3.13 and 1 at 3.14 Å)", "Rh1": "4 Sb (1 at 2.63, 2 at 2.71 and 1 at 2.72 Å), 3 Ta (1 at 2.63 and 2 at 2.66 Å) and 1 Sc at 2.87 Å", "Rh2": "1 Ta at 2.52 Å, 4 Sb (1 at 2.66, 2 at 2.68 and 1 at 2.79 Å) and 3 Sc (2 at 2.72 and 1 at 2.76 Å)", "Sb1": "4 Rh (2 at 2.68, 1 at 2.72 and 1 at 2.79 Å), 4 Sc (2 at 3.08, 1 at 3.09 and 1 at 3.12 Å) and 2 Ta at 3.13 Å", "Sb2": "4 Rh (1 at 2.63, 1 at 2.66 and 2 at 2.71 Å), 4 Ta (1 at 3.07, 2 at 3.13 and 1 at 3.14 Å) and 2 Sc at 3.09 Å"}, "lowest_mixture_of_other_formulas": [{"formula": "ScRhSb", "space_group": "F-43m", "share_of_atoms": 0.467, "formation_energy_eV_per_atom": -1.05, "structure_is_from": "OQMD"}, {"formula": "Ta4Rh5Sb5", "space_group": "I-4", "share_of_atoms": 0.467, "formation_energy_eV_per_atom": -0.575, "structure_is_from": "OQMD"}, {"formula": "Ta3Rh", "space_group": "Pm-3n", "share_of_atoms": 0.044, "formation_energy_eV_per_atom": -0.364, "structure_is_by_analogy": true}, {"formula": "ScSb", "space_group": "Fm-3m", "share_of_atoms": 0.022, "formation_energy_eV_per_atom": -1.121, "structure_is_from": "the Materials Project"}], "energy_above_that_mixture_meV_per_atom": -109}, "notes_on_the_results": {"notes": ["The formation energy is relative to hcp Sc (ferromagnetic in r²SCAN, unlike the real metal; the moments lower that metal by about 40 meV per Sc atom), bcc Ta, fcc Rh and rhombohedral Sb.", "The relaxed crystal is itself among the listed phases, one from OQMD.", "No moments survive from a start with parallel spins.", "The band gap is indirect, from Γ to a point near k = (0.46, 0, 0). The least direct gap lies at Γ. Here k is in the reciprocal axes of the conventional cell.", "Without spin–orbit coupling, a narrow gap in r²SCAN of a compound of Sb, Te, Hg or Tl can be too wide as well as too narrow."]}, "run_times": {"relaxation_and_ground_state": ["The learned potential PET-MAD, first guess at the structure, which DFT may not use (12 atoms): 12 s on 4 vCPUs (AMD EPYC).", "r²SCAN single point, 4 runs (12 atoms): from 13 s (48 k-points) to 31 s (192 k-points) on 4 vCPUs (AMD EPYC), summing to 96 s.", "r²SCAN relaxation (12 atoms, 80 k-points, 5 steps): 12 s on 16 vCPUs (AMD EPYC).", "r²SCAN single point with band energies (12 atoms, 96 k-points, bands at 126 k-points): 18 s on 16 vCPUs (AMD EPYC).", "r²SCAN single point with band energies, 2 runs (12 atoms, 96 k-points): 17 s (bands at 6 k-points) and 21 s (bands at 15 k-points) on 4 vCPUs (AMD EPYC).", "r²SCAN+SOC single point with band energies, 2 runs (12 atoms, 48 k-points): 19 s (with a search for the band edges over many further k-points) and 21 s (bands at 14 k-points) on 16 vCPUs (AMD EPYC).", "Together these used 28 vCPU-minutes."]}}